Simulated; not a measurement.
{"formula": "CuAu2F8", "space_group": "P-1", "property": "orbital make-up of the electronic states", "method": {"name": "r²SCAN+U+rVV10 (U = 3 eV on Cu), with Löwdin's projections of the states", "program": "our DFT code", "known_error": "In our tests on eleven compounds of Cr to Ni, VASP's U, which acts on other orbitals than our DFT code's, gave the d states 1 to 9 points more of the valence edge, in one made the lowest empty state another band's, and moved the d states' centre up by up to 0.4 eV and the anion's p down by up to 0.6 in the five where those were compared, while another choice of orbitals often changes a share by 10 to 60% of itself."}, "notes": ["Our DFT code projects the states on free atoms' orbitals, made orthogonal by Löwdin's method, and our own script averages over energy, so counts and shares are approximate.", "A shell's centre is the mean energy of the middle 80% of its filled states, over all its element's atoms, and its marks are the means around their 10% and 90% points. Its count includes its share of the bonds, so a formally empty shell has one too.", "What a shell has below the lowest energy that is counted, as in the 2s bands of N, O and F, is left out, so its count can be short.", "Energies are from the valence-band top, and states are counted down to −12 eV. A shell may have gaps between its marks, so its centre is a mean and needn't be a level. Weight in a distant band can pull a mark far out, and the centre too.", "The U lowers the filled states of the shell that it acts on and raises the empty ones, so these figures depend on its size.", "The shares of the highest filled and the lowest empty state are means over any states that are degenerate with them. Those within 0.3 eV can differ, since a flatter band nearby can outweigh that state.", "The rest of the states lies in shells that aren't named, such as most elements' outer s, or in no orbital, as between the atoms. Most metals' empty p shells aren't projected on, so their neighbours' counts and shares take in part of that weight.", "These states are calculated without spin–orbit coupling, which would split Au 5d.", "The remaining notes are on the crystal's structure and ground state.", "In our tests on five chlorides and bromides, the gap in r²SCAN with a U was up to 1.5 eV too narrow. We have tested no fluoride, whose gap may be several eV too narrow.", "With spin–orbit coupling a gap in r²SCAN+U+rVV10 is usually too narrow, so it needn't be nearer the real one than the gap without.", "r²SCAN+U+rVV10 can choose the wrong magnetic order, or give one to a crystal that really has none.", "Where Cu is beyond divalent, the gap and the moments can be false: r²SCAN with a U gave both to LaCuO₃, whose films are paramagnetic metals (Wang et al., arXiv:2504.07369, 2025)."], "caution": "The crystal's structure or ground state is in some doubt; see the notes after the results.", "structure": {"cell": {"a": 5.398, "b": 5.151, "c": 5.576, "alpha": 83.22, "beta": 71.2, "gamma": 82.31}, "sites": [["Cu", "1a", 0, 0, 0], ["Au", "2i", 0.3496, 0.2543, 0.3263], ["F", "2i", 0.0589, 0.247, 0.6382], ["F", "2i", 0.11, 0.2736, 0.1213], ["F", "2i", 0.3473, 0.7729, 0.9804], ["F", "2i", 0.4138, 0.7527, 0.4817]], "relaxed_in": "r²SCAN+U+rVV10 (U = 3 eV on Cu)", "starting_structure": "a calculated one from the Alexandria database"}, "values": {"filled_shells": {"Cu 3d": {"electrons_per_atom": 9.1, "centre_eV": -3.35, "lower_mark_eV": -5.7, "upper_mark_eV": -1.5}, "Au 5d": {"electrons_per_atom": 8.6, "centre_eV": -2.81, "lower_mark_eV": -6.1, "upper_mark_eV": -0.4}, "F 2p": {"electrons_per_atom": 5.6, "centre_eV": -3.32, "lower_mark_eV": -6.1, "upper_mark_eV": -0.8}}, "shares_within_0.3_eV_of_the_valence_band_top_percent": {"F 2p": 48, "Au 5d": 44, "Cu 3d": 4, "the rest": 4}, "shares_within_0.3_eV_of_the_conduction_band_bottom_percent": {"Cu 3d": 39, "F 2p": 28, "Au 5d": 28, "the rest": 6}, "shares_of_the_highest_filled_state_percent": {"F 2p": 50, "Au 5d": 45, "Cu 3d": 1, "the rest": 4}, "shares_of_the_lowest_empty_state_percent": {"Cu 3d": 45, "Au 5d": 25, "F 2p": 25, "the rest": 6}}, "ground_state": {"method": "r²SCAN+U+rVV10", "program": "our DFT code", "energy_above_hull_meV_per_atom": 15, "magnetic_order": "antiferromagnetic"}, "notes_on_the_results": {"notes": ["The remaining notes are on the crystal's structure and ground state.", "The crystal lies 15 meV per atom above another structure of this formula, one built by analogy with a form of AgAu₂F₈, in space group P2_1/c.", "The electrons with a U may settle in several states, and this is the lowest that a search found in this cell."]}, "run_times": {"this_property": ["Our DFT code, r²SCAN+U+rVV10 single point with density of states (22 atoms, 80 k-points, 704-point k-mesh for the density of states, spin-polarised): 4.8 min on 16 vCPUs (AMD EPYC)."]}}